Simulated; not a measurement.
{"formula": "Mg17RhZn11", "space_group": "Cm", "property": "Bader charges", "method": {"name": "r²SCAN, with Bader's analysis of the density", "program": "our DFT code", "known_error": "In our tests on over 100 crystals, our DFT code's and VASP's mean charges of an element differed by 0.01 e in the median, and by about 0.3 e at most, in perchlorates, where our DFT code's match a calculation with all the electrons."}, "notes": ["Sites are numbered by element in the order of the structure's list, and are given only where an element's atoms differ by 0.05 e or more.", "A Bader charge is not an oxidation state: in a salt it's usually smaller, and in an alloy it also counts how the atoms share the space.", "Our own script averages the atoms' charges, and gives any maximum of the density on a bond between two like atoms of a non-metal or metalloid to those atoms.", "Electrons between the atoms, as in an electride, count as an atom's unless the density has a maximum there."], "caution": "The crystal's structure or ground state is in some doubt; see the notes after the results.", "values": {"mean_charges_e": {"Mg": 1.42, "Rh": -3.65, "Zn": -1.86}, "charges_of_unlike_sites_e": {"Mg1": 1.42, "Mg2": 1.44, "Mg3": 1.46, "Mg4": 1.55, "Mg5": 1.36, "Mg6": 1.47, "Mg7": 1.37, "Mg8": 1.42, "Mg9": 1.38, "Mg10": 1.41, "Mg11": 1.4, "Zn1": -1.44, "Zn2": -2.03, "Zn3": -1.86, "Zn4": -1.89, "Zn5": -1.87, "Zn6": -1.88}, "mean_basin_volumes_Å3": {"Mg": 7.6, "Rh": 42.8, "Zn": 31.7}}, "structure": {"cell": {"a": 10.133, "b": 14.35, "c": 8.742, "beta": 124.97}, "sites": [["Mg", "2a", 0, 0, 0], ["Mg", "2a", -0.0074, 0, 0.3724], ["Mg", "2a", 0.3219, 0, 0.0669], ["Mg", "2a", 0.3355, 0, 0.7233], ["Mg", "2a", 0.7271, 0, 0.4251], ["Mg", "4b", 0.0041, 0.3338, 0.7219], ["Mg", "4b", 0.124, 0.1994, 0.0334], ["Mg", "4b", 0.2835, 0.362, 0.7149], ["Mg", "4b", 0.319, 0.2999, 0.4058], ["Mg", "4b", 0.3675, 0.3476, 0.1008], ["Mg", "4b", 0.4879, 0.1622, 0.309], ["Rh", "2a", 0.6871, 0, 0.8917], ["Zn", "2a", 0.5164, 0, 0.5373], ["Zn", "4b", 0.0958, 0.4083, 0.077], ["Zn", "4b", 0.0548, 0.0899, 0.7156], ["Zn", "4b", 0.1508, 0.1817, 0.5309], ["Zn", "4b", 0.2395, 0.0924, 0.3488], ["Zn", "4b", 0.3284, 0.1837, 0.9011]], "relaxed_in": "r²SCAN", "starting_structure": "a calculated one from the Alexandria database"}, "ground_state": {"method": "r²SCAN", "program": "our DFT code", "energy_above_hull_meV_per_atom": 29, "magnetic_order": "none"}, "notes_on_the_results": {"notes": ["The remaining notes are on the crystal's structure and ground state.", "The crystal's relaxation moved far from the starting structure."]}, "run_times": {"this_property": ["Our DFT code, r²SCAN single point with Bader charges (29 atoms, 192 k-points): 1.9 min on 16 vCPUs (Intel Xeon)."]}}